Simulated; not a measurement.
{"formula": "BaLaInSe4", "space_group": "P2_1/m", "property": "band gap", "method": {"name": "HSE06, without phonons or spin–orbit coupling, but for the values that name the coupling", "program": "dft", "known_error": "In our tests on 150 semiconductors to which it gave 1 to 4 eV, HSE06 missed the measured gap by 0.3 eV on average, and was up to about 1 eV too narrow in ionic ones."}, "notes": ["HSE06's band edges were sought on its k-mesh, at points where the ground state's bands lie at or near their edges, and where its own levels pointed to a narrower gap. So a place that symmetry doesn't fix is usually taken from those bands, and is only rough.", "Coordinates of k are in the reciprocal axes of the conventional cell."], "structure": {"cell": {"a": 7.124, "b": 7.114, "c": 8.826, "beta": 107.48}, "sites": [["Ba", "2e", 0.2402, 0.25, 0.0565], ["La", "2e", 0.2284, 0.25, 0.5579], ["In", "2e", 0.7659, 0.25, 0.6812], ["Se", "2e", 0.5466, 0.25, 0.3958], ["Se", "2e", 0.5667, 0.25, 0.8752], ["Se", "4f", 0.0199, 0.5171, 0.7317]], "relaxed_in": "r²SCAN+rVV10", "starting_structure": "a calculated one from the Alexandria database"}, "values": {"band_gap_eV": 1.94, "gap_type": "indirect", "valence_top_at": "Γ", "conduction_bottom_at": "zone-boundary point k = (0.5, 0, 0)", "least_direct_gap_eV": 2.18, "least_direct_gap_at": "near k = (0.43, 0, 0)", "band_gap_with_spin_orbit_eV": 1.9}, "ground_state": {"method": "r²SCAN+rVV10", "program": "dft", "energy_above_hull_meV_per_atom": 76, "band_gap_eV": 1.56, "magnetic_order": "none"}, "notes_on_the_results": {"notes": ["The gap with spin–orbit coupling is HSE06's, less the 0.04 eV that the coupling takes from the gap in r²SCAN on this structure."]}, "run_times": {"this_property": ["HSE06 single point with band energies (14 atoms, 24 k-points, bands at 3 k-points): 33 s on 16 vCPUs (AMD EPYC).", "r²SCAN single point (14 atoms, 24 k-points): 14 s on 4 vCPUs (AMD EPYC).", "r²SCAN single point (14 atoms, 96 k-points): 11 s on 16 vCPUs (AMD EPYC).", "r²SCAN single point with band energies (14 atoms, 24 k-points, bands at 74 k-points): 16 s on 16 vCPUs (AMD EPYC).", "r²SCAN single point with band energies, 2 runs (14 atoms, 24 k-points): 25 s (bands at 20 k-points) and 28 s (bands at 29 k-points) on 4 vCPUs (AMD EPYC).", "r²SCAN+SOC single point with band energies (14 atoms, 24 k-points, with a search for the band edges over many further k-points): 27 s on 16 vCPUs (AMD EPYC).", "Together these used 28 vCPU-minutes.", "Of these, the runs added for a study of the band edges with spin–orbit coupling (methods run: r²SCAN, r²SCAN+SOC) used 19 vCPU-minutes.", "A calculation may also rest on runs that weren't added for it."]}}